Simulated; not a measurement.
{"step": "Ir(acac)(CO)2* + O* → Ir(CO)2* + CH3C(O)2CHC(CH3)O*", "abbreviations": {"acac": "acetylacetonate, C5H7O2"}, "face": "Ir(100)", "about": "Part of a network of reactions for the thermal atomic layer deposition of Ir on itself. The slab was cut from the crystal at rev-vdW-DF2's lattice (a = 3.859 Å), and is 7.7 Å thick, with its lowest 60% of atoms held. In rev-vdW-DF2 its surface energy is 22% above that of the lowest face that was tried, (111). In rev-vdW-DF2's tests of this slab with Cl, CO and an adatom, a finer k-mesh than the energies' moved an energy of adsorption by up to 0.009 eV (0.5%), a wider cell (where the site was the same) by 0.02 eV (0.9%), and more held layers by 0.06 eV (3.3%), where the percentages are of those energies' mean size. This face is as it was cut. A real clean Ir(100) takes on a denser, nearly hexagonal top layer, which many adsorbates undo, and which wasn't calculated.", "method": "Plane-wave PAW DFT in our DFT code. rev-vdW-DF2 made the structures and vibrations, from starts that learned potentials proposed, and r²SCAN+rVV10, optB88-vdW and RPBE are single points on those structures. optB88-vdW is close kin to rev-vdW-DF2, so their agreement shows little, and RPBE has no dispersion, so it binds large fragments too weakly. A star marks what is adsorbed. Each fragment is alone in its cell on a clean face, where a film that grows is crowded and rough. Energies are electronic, with no zero-point energy unless they say so. The slab is Ir125, with its lowest 75 atoms held, in a cell of 1.86 nm² by 25 Å, with a dipole correction. Its k-mesh is 2×2 shifted for structures and 3×3 shifted for energies, which are extrapolated from a Gaussian smearing of 0.2 eV. Each energy had a search for lower electronic states. rev-vdW-DF2's also tested for a magnet, and the other methods have spin only where it found one. Wavenumbers are with the slab held still, so by the reduced mass the stretch of a bond to one of its atoms is too low, by up to about half where that atom is much the lighter. Reactants and products are each at their lowest found, and apart, from runs that aren't among those timed here. For a metal complex that any cycle doses, a whole silane, H2, O2, O3 and N2O, that is only among the forms in which it lands from the gas. Atoms count as bonded within 1.22 times the sum of their covalent radii plus 0.1 Å, and hollows of different stacking aren't told apart.", "search": "The learned potential PET-MAD began 64 scans, and refined the lowest. Another learned potential climbed from 32 copies of the lowest tops. DFT tried 2 of the lowest paths, and a lower one may exist. Moves between sites and conformers are taken to be faster than the step. One calculator jumped between all these structures, which is the likely cause of any warning on its trajectory's energy.", "known_errors": ["Against 15 barriers of small molecules on Ru, Rh, Ir and NiAl, derived from measurements (three are those of functionals that match molecular beams, one of them RPBE), the mean absolute error was 0.41 eV (46% of the mean size) in rev-vdW-DF2, 0.50 (55%) in r²SCAN+rVV10, 0.35 (39%) in optB88-vdW and 0.16 (18%) in RPBE. On average rev-vdW-DF2 put the 7 from the gas 0.56 eV (77%) too low, the 5 splittings on the surface 0.29 eV (31%) too low and the 3 recombinations 0.28 eV (22%) too high. In rev-vdW-DF2, 29 differences between them of over 0.2 eV (0.87 on average) were 58% off, and 86% had the right sign. So rev-vdW-DF2 missed our pass mark (0.2 eV and 25%, with differences under 50% off and 85% right in sign). RPBE met it. Trends between faces are barely tested. No measured case had a halogen, a precursor or a large ligand, or was on Mo or a silicide.", "In all 26 whole reactions that were checked against tabulated enthalpies (of metal halides, carbonyls and RuO₄), all four methods put the way from the gaseous precursor to the film too far uphill, by a mean 1.6 to 1.9 eV a molecule (47% to 57% of the mean size). Their spread doesn't show this error, and how it's shared among the steps is unknown.", "A random 162 steps were searched again on PET-MAD alone, about three times as hard and from another seed. In rev-vdW-DF2 its top was over 0.1 eV lower (about 14% of a typical barrier) in 24, and that much higher in 11. Only 10 of the lower ones were converged saddles that lead to the products, and those were at most 0.5 eV lower.", "As a test of the program alone, VASP made r²SCAN+rVV10 single points on the same structures for 1099 steps of smaller fragments without spin. Its barriers differed from our DFT code's by a mean 0.004 eV (0.6% of their mean size), and by at most 0.03."], "outcome": "On the lowest proposed path DFT couldn't converge this step's saddle, so the barrier is only an estimate, which may be too high or too low. The top is no stationary point: DFT relaxed it with its reacting coordinates held where PET-MAD's path was highest, and with springs on any other bond within the adsorbate that was about to part. ", "reaction_energy_eV": {"rev-vdW-DF2": -0.25, "r²SCAN+rVV10": -0.33, "optB88-vdW": -0.19, "RPBE": -0.19, "range": "0.14 eV, 58% of their mean size (0.14 eV without RPBE)", "signs": "agree"}, "in_rev-vdW-DF2": {"apart": {"Ir(acac)(CO)2*": "Ir to 4 Ir; C to 1 Ir (×3); O to 1 Ir", "O*": "O to 2 Ir", "Ir(CO)2*": "Ir to 4 Ir", "CH3C(O)2CHC(CH3)O*": "C to 1 Ir (×2); O to 2 Ir (×2); O to 1 Ir"}, "at_the_top": {"bonds_to_the_slab_Å": {"Ir1–Ir(s)": [2.58, 2.66, 2.68, 2.74], "C8–Ir(s)": [2.14], "C10–Ir(s)": [2.21], "O15–Ir(s)": [2.06], "C18–Ir(s)": [2.07], "O20–Ir(s)": [1.93, 1.94]}, "own_bonds_Å": {"C2–C6": 1.51, "C6–O7": 1.22, "C6–C8": 1.51, "C8–C10": 1.5, "C10–C11": 1.51, "C10–O15": 1.35, "Ir1–C16": 1.87, "C16–O17": 1.16, "Ir1–C18": 2.0, "C18–O19": 1.18}, "bader_charge_e": -1.17, "bader_charges_e": {"Ir1": 0.32, "C2": -0.01, "C6": 0.97, "O7": -1.1, "C8": -0.13, "C10": 0.54, "C11": 0.03, "O15": -0.95, "C16": 0.96, "O17": -1.08, "C18": 0.83, "O19": -1.06, "O20": -0.77}, "work_function_eV": {"clean": 5.81, "with_it": 5.66}, "d_band_centre_of_the_bonded_atoms_when_clean_eV": -2.03, "largest_move_of_a_slab_atom_Å": 0.17, "wavenumbers_cm-1": "45i 24 47 51 54 66 76 79 96 102 126 134 175 188 203 217 251 272 318 340 366 376 409 425 443 450 464 490 493 523 533 617 625 799 836 936 949 962 988 1005 1119 1129 1191 1292 1319 1337 1388 1400 1409 1426 1644 1814 1990 2872 2924 2967 2988 3010 3043 3077", "structure_Å": "Ir1 0.00 0.00 1.85; C2 -3.61 -3.09 3.37; H3 -2.68 -3.61 3.61; H4 -4.13 -3.60 2.54; H5 -4.27 -3.11 4.25; C6 -3.33 -1.64 3.04; O7 -2.41 -1.04 3.59; C8 -4.34 -0.97 2.14; H9 -5.32 -1.37 2.42; C10 -4.38 0.53 2.17; C11 -5.19 1.22 3.24; H12 -5.29 2.29 3.02; H13 -4.60 1.12 4.17; H14 -6.17 0.77 3.39; O15 -3.25 1.21 1.87; C16 0.39 1.13 3.28; O17 0.65 1.82 4.17; C18 1.21 -1.56 2.18; O19 1.67 -2.19 3.06; O20 -6.82 -0.06 1.37; Ir(s) -1.48 -1.42 0.03; Ir(s) -1.48 1.32 0.04; Ir(s) 1.30 -1.54 0.11; Ir(s) 1.24 1.34 0.03; Ir(s) -4.19 -1.46 0.06; Ir(s) -4.32 1.33 0.11; Ir(s) -6.96 -1.50 0.09; Ir(s) -7.00 1.39 0.10"}}, "notes": ["Whatever has over nine atoms other than H is in a wider cell than the rest. Each energy is taken against its own cell's clean slab.", "Another path has a saddle in rev-vdW-DF2, at +0.86 eV from this top."], "run_times": ["a search for a fragment's poses with the learned potential PET-MAD (144 atoms): 3,476 s on 16 vCPUs (AMD EPYC).", "a search for a step's saddles with the learned potential PET-MAD (145 atoms): 7,461 s on 16 vCPUs (Intel Xeon).", "rev-vdW-DF2 search for a saddle and its ends in our DFT code, with the learned potential PET-MAD choosing the steps (145 atoms): 2,990 s on 16 vCPUs (AMD EPYC).", "rev-vdW-DF2 relaxation of a slab in our DFT code (125 atoms): 186 s on 16 vCPUs (Intel Xeon).", "a run of our DFT code that needed more memory, 2 runs (125 to 145 atoms): 450 to 697 s each on 16 vCPUs (Intel Xeon).", "rev-vdW-DF2 single point on a slab in our DFT code, with a search for lower electronic states, 2 runs (125 to 145 atoms): 571 to 863 s each on 32 vCPUs (AMD EPYC, Intel Xeon).", "r²SCAN+rVV10 single point on a slab in our DFT code, with a search for lower electronic states, 2 runs (125 to 145 atoms): 405 to 1,110 s each on 16 vCPUs (AMD EPYC, Intel Xeon).", "optB88-vdW single point on a slab in our DFT code, with a search for lower electronic states, 2 runs (125 to 145 atoms): 155 to 190 s each on 16 vCPUs (AMD EPYC).", "RPBE single point on a slab in our DFT code, with a search for lower electronic states, 2 runs (125 to 145 atoms): 218 to 231 s each on 16 vCPUs (Intel Xeon).", "rev-vdW-DF2 single point on a slab in our DFT code, with a search for lower electronic states (125 atoms): 291 s on 16 vCPUs (Intel Xeon).", "searches for saddles and their ends with a learned potential, and not DFT (145 atoms): 32 s on one shared H100.", "rev-vdW-DF2 force constants of an adsorbate by finite differences in our DFT code, 4 runs (145 atoms): 1,554 to 2,928 s each on 16 vCPUs (AMD EPYC, Intel Xeon)."]}